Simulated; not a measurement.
{"formula": "YIr3Al2", "space_group": "P6/mmm", "property": "relaxed structure and formation energy", "method": {"name": "r²SCAN", "program": "dft", "known_error": "On alloys and other crystals with few anions or none in our tests, it missed measured formation enthalpies by 0.05 eV per atom and volumes by 1.5% on average. Its competing phases and elements may have used any of our builds. Put on one zero, their energies agreed within 0.13 meV per atom in nine of ten, but about one magnetic run in fifty ended in another state."}, "notes": ["A learned potential took the relaxation's first steps, and DFT finished it. No distortion of lower symmetry was looked for, except any that an order of spins or orbitals brings, so the crystal may be unstable against one.", "The values with spin–orbit coupling rest on a further run, with no atom moved. All the others leave it out.", "The hull is built from a list of measured and predicted phases of these elements, in the same method. Most of those were relaxed by a learned potential and then loosely by DFT, which in a few left the potential's cell as it was.", "In our tests the cohesive energies of 22 transition metals missed by 0.4 eV per atom on average, and a compound carries its elements' errors in proportion.", "The states at the Fermi level are averaged over about 0.1 eV.", "The formation energy is relative to hcp Y (ferromagnetic in r²SCAN, unlike the real metal; the moments lower that metal by about 40 meV per Y atom), fcc Ir and fcc Al.", "Our list of phases has no other structure of this formula, so none was compared."], "structure": {"cell": {"a": 5.534, "c": 3.812}, "sites": [["Y", "1a", 0, 0, 0], ["Ir", "3g", 0.5, 0, 0.5], ["Al", "2c", "1/3", "2/3", 0]], "relaxed_in": "r²SCAN", "before_relaxation": {"source": "a calculated one from the Alexandria database", "space_group": "P6/mmm", "cell": {"a": 5.571, "c": 3.843}, "sites": [["Y", "1a", 0, 0, 0], ["Ir", "3g", 0.5, 0, 0.5], ["Al", "2c", "1/3", "2/3", 0]]}}, "values": {"formation_energy_eV_per_atom": -0.909, "energy_above_hull_meV_per_atom": 100, "cohesive_energy_eV_per_atom": 6.36, "band_gap_eV": 0.0, "states_at_fermi_level_per_eV_per_atom": 0.51, "unenhanced_sommerfeld_coefficient_mJ_per_K2_per_mol_of_atoms": 1.19, "density_g_per_cm3": 11.82, "volume_Å3_per_atom": 16.85, "magnetic_order": "none", "formation_energy_with_spin_orbit_eV_per_atom": -0.901, "band_gap_with_spin_orbit_eV": 0.0, "states_at_fermi_level_with_spin_orbit_per_eV_per_atom": 0.48, "dimensions_of_bonding": 3, "is_polar": false, "nearest_neighbours_Å": {"Ir–Al": 2.49, "Y–Al": 3.2}, "neighbours": {"Y": "6 Al at 3.20 Å, 12 Ir at 3.36 Å and 2 Y at 3.81 Å", "Ir": "4 Al at 2.49 Å, 4 Ir at 2.77 Å and 4 Y at 3.36 Å", "Al": "6 Ir at 2.49 Å, 3 Y at 3.20 Å and 3 Al at 3.20 Å"}, "lowest_mixture_of_other_formulas": [{"formula": "IrAl", "space_group": "Pm-3m", "share_of_atoms": 0.5, "formation_energy_eV_per_atom": -1.037, "structure_is_from": "the Materials Project"}, {"formula": "Y2Ir3Al", "space_group": "R-3m", "share_of_atoms": 0.5, "formation_energy_eV_per_atom": -0.981, "structure_is_from": "Alexandria"}], "energy_above_that_mixture_meV_per_atom": 100}, "notes_on_the_results": {"notes": ["No lower state came from starting with parallel spins."]}, "run_times": {"relaxation_and_ground_state": ["The learned potential PET-MAD, first guess at the structure, which DFT may not use (6 atoms): 11 s on 4 vCPUs (Intel Xeon).", "r²SCAN single point, 5 runs (6 atoms): from 8 s (441 k-points, spin-polarised, light settings) to 15 s (1,053 k-points) on 4 vCPUs (Intel Xeon), summing to 55 s.", "r²SCAN relaxation (6 atoms, 490 k-points, 4 steps): 14 s on 4 vCPUs (Intel Xeon).", "r²SCAN relaxation (6 atoms, 1,053 k-points, 4 steps): 8 s on 16 vCPUs (Intel Xeon).", "r²SCAN single point with band energies (6 atoms, 490 k-points, bands at 185 k-points): 16 s on 4 vCPUs (Intel Xeon).", "r²SCAN single point with density of states (6 atoms, 216 k-points, 1,728-point k-mesh for the density of states): 16 s on 4 vCPUs (Intel Xeon).", "r²SCAN+SOC single point with density of states (6 atoms, 216 k-points, 1,728-point k-mesh for the density of states): 8 s on 16 vCPUs (AMD EPYC).", "Together these used 12 vCPU-minutes."]}}